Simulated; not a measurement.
{"compound": "Bi2Cu(hfac)8", "formula": "C40H8Bi2CuF48O16", "g_per_mol": 2137.9, "ligands_with_charges_guessed_from_their_bond_lengths": {"hfac": "FC(F)(F)C(=O)C=C([O-])C(F)(F)F, bound 4 by 2 O, 2 by 2 O to 2 metal atoms, 2 by 2 C and 2 O"}, "crystal": "The start is a measured structure (at 90 K, Evgeny V. Dikarev et al., 2005, doi:10.1021/ja051265m; COD 4111663). Some of its sites were disordered, and only one of each was kept. As it's used here, it's in P-1 and is made of molecules, with 1 C40H8Bi2CuF48O16 in a primitive cell.", "method": "Plane-wave PAW DFT in VASP 6.6.1, at 520 eV, without spin–orbit coupling. rev-vdW-DF2 relaxed the crystal, with its cell and in its starting symmetry unless a mode at Γ proved clearly unstable, and the free molecule. r²SCAN-D4, r²SCAN+rVV10 and, in all but the dearest crystals, PBE0-D4 are single points on those structures. The compound is taken to stay this crystal and to evaporate whole: melting, other crystal forms, the loss of a ligand and decomposition weren't calculated, so a value doesn't show that it can be sublimed. Each molecule is in a cube that keeps it over 9 Å from its images, with a dipole correction. The crystal's k-mesh is 2×2×1 for its energies, in a primitive cell of 8.7×11.2×17.0 Å, and repeats over at least 10.5 Å for its relaxation. PBE0's exact exchange is cut off at 7 Å in both phases. No larger or smaller molecule was tried in the vapour. Its vibrations weren't calculated, so it has no vapour pressure, and the crystal's stability is untested.", "known_errors": ["In a check against measurements, rev-vdW-DF2 met our marks for enthalpies and temperatures, but missed our mark for changes between like compounds. They're mostly halides, carbonyls, cyclopentadienyls and β-diketonates, with no amide or alkoxide. Some vibrations, single points and gases' shapes were redone after its first scores.", "On 69 measured crystals the enthalpy's mean error was 13% in rev-vdW-DF2, 13% in r²SCAN-D4, 19% in r²SCAN+rVV10 and 11% in PBE0-D4, with biases of +8%, +3%, +17% and +3%. Part of that is the measurements', as two of one compound differ by 13% on average, in the 39 that have several. In rev-vdW-DF2 the change between 92 like pairs was off by 14 kJ/mol (81% of its mean size), with the right sign in 40 of the 53 changes of 10 kJ/mol or more.", "On 29, the kelvins at which a measured pressure is reached were off by 8%, 12%, 8% and 12%, in that order of methods, and the pressures by a mean 1.0, 1.6, 1.0 and 1.7 powers of ten. For the 16 metal-organics, hypothetical packings included, log10 of the calculated pressure over the measured one averaged +1.2, +1.9, +0.1 and +2.4, and 9 M(acac)3's entropies of sublimation were 12 to 20% too high, which r²SCAN+rVV10's high enthalpies offset.", "Hypothetical packings were off by 24% in 25 enthalpies and 15% in 6 temperatures, in rev-vdW-DF2. The worst temperature, ZrBr4's, was off by -44%.", "A second DFT program, our DFT code, repeated 44 early crystals' static energies on the same structures. It differed by a mean 1.5% in r²SCAN+rVV10, but was always lower in rev-vdW-DF2: by 4 to 7% for compounds with carbon, and by up to 18% for halides.", "In small crystals, 680 eV (six tested) or finer grids (five) moved the static energies by 0.6% at most. Another 3 Å on the least vacuum and the mesh's least repeat (eleven) moved them by up to 0.3%, or 2% in SbI3. A larger cell for the vibrations moved six crystals' entropies by up to 1.6%, and their lowest optical modes by up to 7%, but in 39 whose first cell had forces of over 0.04 eV/Å it moved the entropy by up to 6%, and in 17 of those a low mode by 10 to 58%. ", "For a random 30 early molecules of over 35 atoms, a longer search of the gas's shapes, from another seed, gained at most 0.6 kJ/mol (0.3% of the static energy). "], "spin": {"net_unpaired_electrons": "1", "about": "The lowest that was found in r²SCAN, for the molecule in its starting shape. It's held in both phases, with the crystal's molecules parallel. The others may differ in a metal's own spin, and so needn't be a ladder of couplings.", "others_in_kJ_per_mol_above_it": {"3": 252}}, "sublimation": [{"change": "Bi2Cu(hfac)8, crystal → Bi2Cu(hfac)8, gas", "static_energy_kJ_per_mol": {"rev-vdW-DF2": 224.4, "r²SCAN-D4": 230.2, "r²SCAN+rVV10": 293.5, "range": "69.1 kJ/mol, 28% of their mean size"}, "enthalpy_at_298_K_kJ_per_mol_guessed_as_2RT_less": {"rev-vdW-DF2": 219.4, "r²SCAN-D4": 225.2, "r²SCAN+rVV10": 288.5, "range": "69.1 kJ/mol, 28% of their mean size"}}], "parts_of_the_first_static_energy_kJ_per_mol": {"parting_the_rigid_molecules_in_rev-vdW-DF2": 239.0, "their_relaxing_in_the_gas_in_rev-vdW-DF2": -14.6, "the_D4_term_of_r²SCAN-D4": 146.5}, "in_rev-vdW-DF2": {"mean_bonds_Å": {"measured": {"Bi–O": 2.342, "Cu–O": 2.147, "Cu–C": 2.837}, "relaxed_crystal": {"Bi–O": 2.372, "Cu–O": 2.162, "Cu–C": 2.857}, "gas": {"Bi–O": 2.37, "Cu–O": 2.164, "Cu–C": 2.852}}, "crystal": {"density_g_per_cm3": 2.409, "short_contacts_between_molecules_Å": {"F···F": 2.77, "F···H": 2.53, "F···C": 3.2, "Bi···F": 3.04}, "space_group": "P-1", "hall_symbol": "-P 1", "cell_Å_and_degrees": [8.684, 11.226, 16.971, 73.779, 75.89, 70.153], "fractional_sites": "Bi 0.7992 0.9195 0.7127; Cu 0.0000 0.0000 0.5000; F 0.6977 0.4666 0.9490; F 0.4994 0.5900 0.8774; F 0.5690 0.6650 0.9664; F 0.3246 0.5825 0.7367; F 0.2392 0.4748 0.6744; F 0.2434 0.4125 0.8089; F 0.9829 0.2812 0.7249; F 0.7388 0.4076 0.7687; F 0.8884 0.2612 0.8589; F 0.3226 0.1944 0.9505; F 0.2389 0.1226 0.8652; F 0.3756 0.9848 0.9630; F 0.0515 0.7055 0.9579; F 0.2378 0.8086 0.9359; F 0.9735 0.9100 0.9670; F 0.3937 0.8996 0.5645; F 0.4743 0.9351 0.6666; F 0.3033 0.0938 0.5925; F 0.7889 0.6436 0.5077; F 0.9394 0.5336 0.6055; F 0.7235 0.6999 0.6283; F 0.4980 0.6361 0.4722; F 0.3966 0.6104 0.3732; F 0.4779 0.7829 0.3555; O 0.6839 0.7560 0.7977; O 0.0087 0.7126 0.7027; O 0.8249 0.1226 0.7234; O 0.5608 0.0084 0.8025; O 0.9164 0.8694 0.8253; O 0.8947 0.8619 0.5453; O 0.2016 0.8908 0.4468; O 0.0733 0.9459 0.6480; C 0.9207 0.5720 0.8282; C 0.6206 0.1755 0.8422; C 0.1934 0.8926 0.7719; C 0.7534 0.6452 0.8390; C 0.0338 0.6097 0.7595; C 0.7599 0.1844 0.7813; C 0.5289 0.0928 0.8455; C 0.0623 0.8647 0.8323; C 0.1893 0.9315 0.6860; C 0.1206 0.6948 0.4921; C 0.6293 0.5896 0.9089; C 0.2118 0.5180 0.7456; C 0.8445 0.2845 0.7829; C 0.3647 0.1000 0.9072; C 0.0839 0.8216 0.9244; C 0.3425 0.9647 0.6270; C 0.8522 0.6547 0.5705; C 0.4024 0.6994 0.4118; C 0.9630 0.7461 0.5347; C 0.2275 0.7701 0.4519; H 0.9604 0.4795 0.8711; H 0.5786 0.2387 0.8865; H 0.3067 0.8831 0.7930; H 0.1619 0.5924 0.4902"}, "gas": {"Bi2Cu(hfac)8": {"search": "The learned potential OrbMol-v2 relaxed 32 shaken starts, with any groups turned, and no other isomer tried. DFT relaxed the shape that it has in the crystal's start, and the potential's lowest. The first ended lower, by 1.4 kJ/mol.", "ligand_atoms_at_bonding_distance": "Bi has 6 O (×2); Cu has 6 O", "dipole_D_in_r²SCAN": 0.11, "structure_Å": "Bi 2.194 2.297 1.798; Bi -2.206 -2.306 -1.794; Cu -0.042 0.020 0.005; F 5.723 6.634 0.546; F 6.595 4.624 0.702; F 5.734 5.591 2.480; F 0.053 6.049 -0.539; F 0.712 4.945 -2.322; F 1.712 6.817 -1.761; F -1.033 0.698 5.398; F -0.126 1.798 7.069; F -1.094 2.895 5.426; F 4.424 2.707 7.073; F 5.579 1.652 5.531; F 5.219 3.815 5.351; F -5.579 -6.781 -0.666; F -6.540 -4.811 -0.823; F -5.574 -5.708 -2.583; F 0.049 -5.891 0.661; F -0.812 -4.896 2.422; F -1.624 -6.820 1.745; F 0.998 -0.629 -5.376; F 0.143 -1.769 -7.046; F 1.132 -2.823 -5.388; F -4.380 -2.834 -7.075; F -5.564 -1.754 -5.573; F -5.180 -3.906 -5.333; F 1.336 6.975 2.954; F -0.686 6.705 3.769; F 1.045 5.891 4.847; F -1.310 -6.947 -3.026; F 0.755 -6.682 -3.725; F -0.909 -5.834 -4.882; F -2.500 2.701 -0.193; F -3.337 3.895 1.447; F -2.917 1.761 1.753; F 2.491 -2.629 0.218; F 3.348 -3.823 -1.412; F 2.904 -1.697 -1.732; F 3.615 0.925 -3.103; F 3.057 3.037 -2.872; F 3.889 1.927 -1.168; F -2.140 2.761 -3.400; F -1.262 1.384 -4.871; F -2.832 0.679 -3.506; F 2.038 -2.755 3.399; F 1.204 -1.352 4.870; F 2.770 -0.686 3.481; F -3.719 -0.885 3.065; F -3.134 -2.997 2.903; F -3.950 -1.946 1.155; O 4.094 3.619 1.385; O 1.648 3.713 -0.087; O 0.831 1.630 3.682; O 3.621 2.254 3.667; O -4.071 -3.678 -1.404; O -1.656 -3.689 0.115; O -0.847 -1.610 -3.668; O -3.618 -2.297 -3.673; O 1.595 4.224 2.755; O -1.567 -4.225 -2.743; O 1.576 0.821 -0.700; O -1.110 0.458 -1.551; O 1.029 -0.430 1.555; O -1.655 -0.791 0.706; O -0.192 2.295 1.274; O 0.178 -2.269 -1.257; C 3.302 5.448 0.039; C 2.164 2.252 5.579; C -3.232 -5.490 -0.064; C -2.145 -2.285 -5.573; C -0.792 4.368 2.341; C 0.819 -4.331 -2.321; C 4.220 4.759 0.844; C 2.102 4.867 -0.373; C 0.990 1.889 4.917; C 3.390 2.360 4.910; C -4.158 -4.833 -0.886; C -2.071 -4.861 0.388; C -0.988 -1.882 -4.904; C -3.374 -2.415 -4.912; C 0.440 4.778 2.836; C -0.403 -4.758 -2.825; C -1.022 3.189 1.612; C 1.025 -3.149 -1.589; C 0.632 1.562 -2.779; C -0.713 -1.531 2.786; C 5.585 5.418 1.142; C 1.150 5.685 -1.271; C -0.321 1.806 5.726; C 4.666 2.637 5.735; C -5.479 -5.550 -1.239; C -1.119 -5.634 1.324; C 0.327 -1.762 -5.702; C -4.637 -2.732 -5.743; C 0.521 6.107 3.613; C -0.455 -6.076 -3.624; C -2.468 2.897 1.152; C 2.466 -2.834 -1.125; C 3.073 1.830 -2.247; C -1.741 1.477 -3.602; C 1.665 -1.462 3.597; C -3.153 -1.809 2.243; C 1.653 1.375 -1.847; C -0.667 1.107 -2.557; C 0.588 -1.080 2.560; C -1.732 -1.347 1.852; H 3.556 6.443 -0.315; H 2.136 2.412 6.654; H -3.452 -6.499 0.273; H -2.103 -2.456 -6.645; H -1.644 5.014 2.535; H 1.683 -4.961 -2.513; H 0.857 2.082 -3.708; H -0.936 -2.055 3.713"}}}, "doubts": ["Some of these results are doubtful; see the notes after them."], "notes_on_the_results": {"doubts": ["Free Bi2Cu(hfac)8 has no energy in PBE0-D4, whose run failed."]}, "run_times": ["r²SCAN single point on a molecule, to choose its spin, in VASP, 2 runs (115 atoms): 1,172 to 3,245 s each on 32 vCPUs (Intel Xeon).", "rev-vdW-DF2 relaxation of a crystal and its cell in VASP (115 atoms): 3,234 s on 16 vCPUs (AMD EPYC).", "single points on a crystal, up to r²SCAN+rVV10, in VASP (115 atoms): 3,858 s on 16 vCPUs (Intel Xeon).", "single points on a crystal, up to PBE0, in VASP (115 atoms): 29,539 s on 32 vCPUs (AMD EPYC).", "rev-vdW-DF2 single point on a molecule in its crystal's shape, in VASP (115 atoms): 3,372 s on 32 vCPUs (AMD EPYC).", "a search of a molecule's shapes, with the learned potential OrbMol-v2 (115 atoms): 895 s on 8 vCPUs (AMD EPYC).", "rev-vdW-DF2 relaxation of a molecule in VASP, 2 runs (115 atoms): 36,442 to 38,611 s each on 32 vCPUs (AMD EPYC).", "single points on a molecule, up to r²SCAN+rVV10, in VASP (115 atoms): 14,788 s on 32 vCPUs (AMD EPYC).", "single points in VASP, with no result as it passed its time limit: 54,004 s on 32 vCPUs (AMD EPYC).", "single points in VASP, with no result as it ran out of memory: 3,156 s on 60 vCPUs (Intel Xeon)."]}